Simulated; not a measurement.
{"what": "The passage of one V atom through monolayer 1H-WSe₂ with one Se vacancy in the upper face.", "series": ["Metals through monolayer 1H-WSe₂ with one Se vacancy in the upper face (the metal changes)", "V through openings in monolayer 1H-WSe₂ (the opening changes)", "V through sheets with one chalcogen vacancy in the upper face (the sheet changes)"], "method": "Plane-wave PAW DFT in our DFT code, with a smooth cutoff about 450 eV, Gaussian smearing of 0.01 eV, a dipole correction and a search for lower electronic states at each minimum and top. Structures, and every value that names no other method, are from r²SCAN+rVV10 on Γ alone, at its own lattice constant. The values of HSE06+rVV10, rev-vdW-DF2, RPBE are single points at those structures, and not their own minima or saddles. HSE06's rVV10 has our DFT code's own fitted damping. RPBE has no dispersion. Each value under energies includes the change that r²SCAN+rVV10 gave on a Γ-centred 3×3 k-mesh. The periodic cell is neutral, with one guest, and the sheet free-standing, with no substrate, metal film or field. Energies are static, with no zero-point or thermal terms, and with collinear spin and no spin–orbit coupling.", "search": "The learned potential PET-MAD-S 1.6 proposed the structures: it dropped the atom on up to ten spots of each face (or of one, where they're alike) and put it at 16 random places in the sheet, all within 2.5 Å of the defect's middle, and relaxed 13 ways through, of which 3 had their minima relaxed in DFT. The minima and tops given here were then relaxed in r²SCAN+rVV10, with every atom free and the cell fixed, the tops by a climbing elastic band. The atom was also dropped into the widest channel, and straight over the potential's best landing, in r²SCAN+rVV10 itself. The path is the lowest over all those hops, which may be joined through copies by symmetry. Hops that looked far lower than the highest weren't climbed. No path was tried on which the atom stays behind in place of one of the sheet's, so a lower route may exist.", "lab_check": "The barriers are unchecked, as we found no measured one for a metal's passage through a known opening. Against related measurements, mostly on supported sheets or bulk crystals, r²SCAN+rVV10 missed two of our marks. Taking a top under the free atom's energy plus 0.3 eV as passable, it gave 4 of 5 reported outcomes (3 of them inferred with DFT's help), but not the only one that was blocked, Au at bilayer silica. For K on graphene it gave a binding 46% (0.46 eV) stronger, and a height just over 7% lower, than those on graphite, against marks of 25% and 7%. It met our marks on 6 bond lengths in graphene's holes (1.2% off on average; 4 are EXAFS fits of N-doped carbon powders) and on adatoms' sites and magnetism (5 of 6 right, but not Co's site).", "known_errors": "The search can miss a lower path or minimum. A second one, with other random starts and twice the effort, moved 5 of 58 random cases' barriers by over 0.1 eV: one down by 0.4 eV (53%), and four up by 8 to 14%. Another learned potential led DFT to a barrier over 0.1 eV lower in 2 of 27 (by 4 to 5%), and to such a deeper minimum in 1 of 28 (by 7% of its binding). Cells about twice as large moved 10 barriers by 0.05 eV on average (1.5% of their mean, but 45% of the smallest), and their binding energies by up to 7%, though the cases that depend most on the k-mesh weren't among them. In 4 cases VASP, on the same structures, differed by up to 0.02 eV in the barrier (at most 8%) and up to 0.13 eV in the binding energy (29% of that one).", "definitions": "A minimum counts if the guest has pulled none of the sheet's atoms from its place and lies within 3.3 Å of the defect's axis, or else only where no other was found. A landing is the lowest such one that an atom dropped from that side relaxed into, which can lie within the sheet, or at which the proposed paths stopped at over 2.2 Å from the middle on that side, if the way from there has the same top. A barrier is the path's top over that landing, so it leaves out the energy to get away again afterwards. The binding energy is the free atom's and the empty sheet's, less that of the deepest minimum that counts, which needn't lie on the path. A height is over the sheet's middle plane, as that lies about the atom. The solid metal is bcc V.", "empty_sheet": {"cell": "W27Se53", "unstrained_lattice_constant_A": 3.299, "faces_are_alike": false, "widest_straight_channel_radius_to_the_nuclei_A": 1.81, "cell_moment_muB": {"r²SCAN+rVV10": 0.0, "HSE06+rVV10": 0.0, "rev-vdW-DF2": 0.0, "RPBE": 0.0}, "highest_filled_and_lowest_empty_level_from_the_upper_vacuum_eV": {"r²SCAN+rVV10": [-5.37, -4.03], "HSE06+rVV10": [-5.6, -3.85]}, "about": "This is the lowest form that was found from starts near the plain cut. One whose atoms have hopped to other sites could be lower.", "largest_move_as_the_opening_relaxed_A": 0.21}, "free_atom_moment_muB": {"r²SCAN+rVV10": 5.0, "HSE06+rVV10": 5.0, "rev-vdW-DF2": 5.0, "RPBE": 5.0}, "outcome": "On the way from below the atom meets a trap, out of which it has to climb about 1.7 eV in r²SCAN+rVV10, more than the barrier from that side.", "energies": {"barrier_from_above_eV": {"r²SCAN+rVV10": 2.97, "HSE06+rVV10": 3.3, "rev-vdW-DF2": 2.66, "RPBE": 2.89}, "barrier_from_below_eV": {"r²SCAN+rVV10": 0.82, "HSE06+rVV10": 1.22, "rev-vdW-DF2": 0.28, "RPBE": 0.67}, "binding_energy_eV": {"r²SCAN+rVV10": 3.91, "HSE06+rVV10": 3.7, "rev-vdW-DF2": 4.16, "RPBE": 3.42}, "top_over_the_free_atom_eV": {"r²SCAN+rVV10": -0.94, "HSE06+rVV10": -0.4, "rev-vdW-DF2": -1.51, "RPBE": -0.53}, "deepest_minimum_over_the_solid_metal_eV": {"r²SCAN+rVV10": 1.0}, "top_over_the_solid_metal_eV": {"r²SCAN+rVV10": 3.97}, "deepest_minimum_over_an_adatom_on_the_perfect_sheet_eV": {"r²SCAN+rVV10": -2.36, "HSE06+rVV10": -2.49, "rev-vdW-DF2": -2.4, "RPBE": -2.26}, "top_over_an_adatom_on_the_perfect_sheet_eV": {"r²SCAN+rVV10": 0.61, "HSE06+rVV10": 0.81, "rev-vdW-DF2": 0.26, "RPBE": 0.63}}, "agreement": {"barrier_from_above": "The 4 functionals span 0.64 eV (22% of r²SCAN+rVV10's value), and agree on the sign.", "binding_energy": "The 4 functionals span 0.74 eV (19% of r²SCAN+rVV10's value), and agree on the sign.", "top_over_the_free_atom": "The 4 functionals span 1.11 eV (118% of r²SCAN+rVV10's value), and agree on the sign."}, "rates": {"about": "log₁₀ of the passages a second of an atom at the upper landing, by Arrhenius's law with an assumed, and not calculated, attempt frequency of 10¹³ per second. It leaves out getting away on the far side, and the atom's leaving by easier ways.", "at_100_C": {"r²SCAN+rVV10": -27.1, "HSE06+rVV10": -31.6, "rev-vdW-DF2": -22.9, "RPBE": -26.0, "spread_in_decades": 8.6}, "at_400_C": {"r²SCAN+rVV10": -9.2, "HSE06+rVV10": -11.7, "rev-vdW-DF2": -6.9, "RPBE": -8.6, "spread_in_decades": 4.8}}, "landing_from_above": {"height_A": 1.89, "nearest_neighbours_A": {"W": [2.57, 2.58, 2.68]}, "guest_hirshfeld_moment_muB": 1.53, "guest_bader_charge_e": 0.84, "largest_move_of_a_sheet_atom_A": 0.09, "cell_moment_muB": {"r²SCAN+rVV10": 1.0, "HSE06+rVV10": 1.0, "rev-vdW-DF2": 1.0, "RPBE": 1.0}, "highest_filled_and_lowest_empty_level_from_the_upper_vacuum_eV": {"r²SCAN+rVV10": [-4.94, -3.78], "HSE06+rVV10": [-5.19, -3.44]}}, "landing_from_below": {"height_A": -3.12, "nearest_neighbours_A": {"Se": [2.44, 2.44, 2.47], "W": [3.13]}, "guest_hirshfeld_moment_muB": 3.17, "guest_bader_charge_e": 0.98, "largest_move_of_a_sheet_atom_A": 0.15, "cell_moment_muB": {"r²SCAN+rVV10": 3.0, "HSE06+rVV10": 3.0, "rev-vdW-DF2": 3.0, "RPBE": 3.0}, "highest_filled_and_lowest_empty_level_from_the_upper_vacuum_eV": {"r²SCAN+rVV10": [-4.62, -4.17], "HSE06+rVV10": [-4.92, -3.91]}}, "top_of_the_path": {"height_A": 0.6, "nearest_neighbours_A": {"W": [2.38, 2.48, 2.7, 3.34], "Se": [2.47, 2.56, 2.64, 2.82]}, "guest_hirshfeld_moment_muB": 0.56, "guest_bader_charge_e": 0.97, "sheet_bonds_opened": ["Se–W from 2.54 to 4.07 Å", "Se–W from 2.52 to 3.04 Å"], "sheet_bonds_made": ["Se–W from 4.02 to 2.78 Å", "Se–W from 4.07 to 2.74 Å"], "largest_move_of_a_sheet_atom_A": 1.28, "cell_moment_muB": {"r²SCAN+rVV10": 1.0, "HSE06+rVV10": 1.0, "rev-vdW-DF2": 1.0, "RPBE": 1.0}, "highest_filled_and_lowest_empty_level_from_the_upper_vacuum_eV": {"r²SCAN+rVV10": [-4.96, -4.65], "HSE06+rVV10": [-5.23, -4.57]}, "energy_of_bending_the_sheet_alone_eV": 4.92}, "path": {"about": "From above to below, in r²SCAN+rVV10, without the finer mesh. Energies count from the landing from above, and the images' include the smearing's entropy.", "steps": [{"minimum_eV": 0.0, "height_A": 1.89, "nearest_neighbours_A": {"W": [2.57, 2.58, 2.68]}}, {"hop": "climbed", "top_eV": 2.89, "images_height_A": [1.89, 1.88, 1.71, 1.53, 1.08, 1.02, 0.6, 0.15, -0.07], "images_eV": [0.0, 0.1, 1.12, 1.7, 2.34, 2.66, 2.89, 2.58, 2.34], "images_cell_moment_muB": [1.0, 1.0, 1.0, 1.0, 1.0, 1.0, 1.0, 1.0, 1.0]}, {"minimum_eV": 2.34, "height_A": -0.07, "nearest_neighbours_A": {"Se": [2.41, 2.42, 2.54, 2.63, 2.68], "W": [2.45, 2.52, 2.54]}}, {"hop": "climbed", "top_eV": 2.41, "images_height_A": [-0.07, -0.16, -0.28, -0.56, -0.83], "images_eV": [2.34, 2.41, 2.4, 2.4, 2.32], "images_cell_moment_muB": [1.0, 1.0, 1.0, 1.0, 1.0]}, {"minimum_eV": 2.32, "height_A": -0.83, "nearest_neighbours_A": {"Se": [2.28, 2.44, 2.5, 2.57], "W": [2.35, 2.48, 2.79]}}, {"hop": "climbed", "top_eV": 2.54, "images_height_A": [-0.83, -0.9, -0.75, -0.58, -0.35], "images_eV": [2.32, 2.47, 2.54, 1.74, 1.16], "images_cell_moment_muB": [1.0, 1.0, 1.0, 1.0, 1.0]}, {"minimum_eV": 1.16, "height_A": -0.35, "nearest_neighbours_A": {"W": [2.36, 2.97, 3.03, 3.2], "Se": [2.39, 2.45, 2.45, 2.53, 2.59]}}, {"hop": "climbed", "top_eV": 2.69, "images_height_A": [-0.35, -0.6, -1.23, -1.7, -2.49, -3.12], "images_eV": [1.16, 1.51, 2.03, 2.11, 2.69, 2.14], "images_cell_moment_muB": [1.0, 1.0, 1.0, 1.0, 1.0, 3.0]}, {"minimum_eV": 2.14, "height_A": -3.12, "nearest_neighbours_A": {"Se": [2.44, 2.44, 2.47], "W": [3.13]}}], "crosses_this_far_from_the_axis_A": 1.8, "higher_paths_tops_eV": [3.01, 3.12]}, "structures": {"about": "Cartesian positions in Å, from r²SCAN+rVV10, of the guest and of 24 of the sheet's atoms about its way.", "cell": [[14.846, 8.572, 0.0], [-14.846, 8.572, 0.0], [0.0, 0.0, 17.0]], "empty": ["W 3.27 -1.89 -0.04", "W 1.53 0.88 -0.10", "Se 3.18 0.00 1.62", "Se 3.28 0.02 -1.70", "W 4.92 0.96 0.00", "W -1.53 0.88 -0.10", "Se 0.00 0.00 -1.87", "W -3.29 3.78 0.00", "Se -1.59 2.75 1.62", "Se -1.66 2.83 -1.70", "W 0.00 3.77 -0.04", "Se 1.59 2.75 1.62", "Se 1.66 2.83 -1.70", "Se 0.00 5.66 1.66", "Se 0.00 5.72 -1.66", "W 3.29 3.78 0.00", "W -3.27 -1.89 -0.04", "Se -1.59 -2.75 1.62", "Se -1.62 -2.85 -1.70", "W 0.00 -1.77 -0.10", "Se 1.59 -2.75 1.62", "Se 1.62 -2.85 -1.70", "Se -3.18 0.00 1.62", "Se -3.28 0.02 -1.70"], "landing_from_above": ["V 0.00 0.17 1.73", "W 3.29 -1.91 -0.04", "W 1.59 0.92 -0.15", "Se 3.19 -0.01 1.61", "Se 3.34 -0.03 -1.73", "W 4.93 0.95 -0.01", "W -1.59 0.92 -0.15", "Se 0.00 0.00 -1.87", "W -3.28 3.78 0.00", "Se -1.57 2.76 1.62", "Se -1.65 2.90 -1.74", "W 0.00 3.81 -0.05", "Se 1.57 2.76 1.62", "Se 1.65 2.90 -1.74", "Se 0.00 5.68 1.66", "Se 0.00 5.75 -1.67", "W 3.28 3.78 0.00", "W -3.29 -1.91 -0.04", "Se -1.60 -2.75 1.63", "Se -1.66 -2.86 -1.70", "W 0.00 -1.80 -0.09", "Se 1.60 -2.75 1.63", "Se 1.66 -2.86 -1.70", "Se -3.19 -0.01 1.61", "Se -3.34 -0.03 -1.73"], "landing_from_below": ["V 1.74 1.00 -3.22", "W 3.28 -1.96 -0.05", "W 1.42 0.82 -0.11", "Se 3.13 -0.03 1.57", "Se 3.34 -0.05 -1.71", "W 4.92 0.96 -0.01", "W -1.51 1.02 -0.15", "Se -0.11 -0.06 -1.96", "W -3.30 3.81 0.00", "Se -1.60 2.79 1.63", "Se -1.70 2.91 -1.75", "W -0.06 3.82 -0.05", "Se 1.54 2.72 1.57", "Se 1.63 2.91 -1.71", "Se -0.01 5.68 1.67", "Se -0.02 5.76 -1.67", "W 3.30 3.78 -0.01", "W -3.25 -1.88 -0.03", "Se -1.53 -2.74 1.58", "Se -1.62 -2.88 -1.69", "W 0.13 -1.82 -0.15", "Se 1.61 -2.78 1.63", "Se 1.67 -2.93 -1.75", "Se -3.14 0.05 1.58", "Se -3.30 0.03 -1.69"], "top_of_the_path": ["V 0.37 1.33 0.61", "W 3.69 -2.00 -0.13", "W 1.75 -0.34 -0.38", "Se 3.35 0.05 1.49", "Se 3.66 -0.09 -1.93", "W 5.10 0.95 -0.05", "W -1.96 0.86 -0.12", "Se -0.27 0.08 -1.84", "W -3.29 3.80 0.05", "Se -1.60 2.70 1.68", "Se -1.65 2.93 -1.61", "W 0.00 3.96 0.12", "Se 1.62 2.99 1.95", "Se 1.64 2.57 -1.24", "Se -0.02 5.81 1.80", "Se 0.02 5.75 -1.63", "W 3.33 3.83 0.15", "W -3.39 -1.89 -0.09", "Se -1.73 -2.75 1.63", "Se -1.81 -2.90 -1.86", "W -0.36 -1.83 -0.20", "Se 1.60 -2.48 1.39", "Se 1.66 -2.72 -1.75", "Se -3.40 -0.06 1.66", "Se -3.52 -0.03 -1.84"]}, "run_times": ["relaxation with r²SCAN+rVV10 in our DFT code (3 atoms): 8 s on 8 vCPUs (AMD EPYC).", "starting structures, relaxed by the learned potential PET-MAD-S 1.6 (80 atoms): 46 s on 4 vCPUs (AMD EPYC).", "r²SCAN+rVV10 relaxations in our DFT code, with searches for lower electronic states, 28 runs (80 to 81 atoms): 137 to 3,816 s each on 16 vCPUs (AMD EPYC, AMD EPYC 9755, Intel Xeon, Intel Xeon 6975P-C).", "a search for resting places and paths, by the learned potential PET-MAD-S 1.6 (81 atoms): 1,975 s on 8 vCPUs (Intel Xeon).", "r²SCAN+rVV10 climbing elastic band in our DFT code, with a search for lower electronic states at its top, 7 runs (81 atoms): 1,014 to 6,984 s each on 16 vCPUs (AMD EPYC, Intel Xeon).", "single points in our DFT code, with searches for lower electronic states, by r²SCAN+rVV10, rev-vdW-DF2, RPBE, 5 runs (1 to 81 atoms): 73 to 848 s each on 16 vCPUs (AMD EPYC, Intel Xeon).", "HSE06+rVV10 single point in our DFT code, started from r²SCAN+rVV10's, with searches for lower electronic states, 4 runs (80 to 81 atoms): 42 to 58 s each on one H100.", "single points in our DFT code, with searches for lower electronic states, by r²SCAN+rVV10 (80 atoms): 1,092 s on 16 vCPUs (Intel Xeon).", "HSE06+rVV10 single point in our DFT code, started from r²SCAN+rVV10's, with searches for lower electronic states (1 atoms): 24 s on one H200.", "r²SCAN+rVV10 relaxation of the solid metal in our DFT code (1 atoms): 11 s on 8 vCPUs (AMD EPYC)."]}